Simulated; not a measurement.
{"formula": "NaAlSiO4", "space_group": "P2_13", "property": "large polarons", "method": {"name": "r²SCAN, by Fröhlich's model and Feynman's solution of it, from the band masses, the Born charges and the vibrations at Γ", "program": "dft", "known_error": "In our tests on six simple semiconductors and halides, the electrons' coupling lay within 20% of the value that follows from measurements in five (listed by Devreese, arXiv:cond-mat/0004497) and was half of it in CuCl (whose measured phonon we took from memory), and holes, edges of d or f bands and compounds of Pb, Bi or Po weren't tested."}, "notes": ["Masses are in electron masses, at the polar phonons' energy from each band edge, and α is the Fröhlich coupling. The model leaves out short-range forces, which can trap a carrier whatever its α.", "Here k is in the reciprocal vectors of the cell that is given.", "The remaining notes are on the crystal's structure and ground state.", "A real form can lie above another if it is made at high pressure or temperature. DFT can also misrank two forms, as r²SCAN puts rutile above anatase, and hcp Co above bcc.", "The gap in r²SCAN is typically 20 to 30% too narrow, by our tests."], "caution": "Some of these results are doubtful; see the notes after them.", "values": {"electron_frohlich_coupling": null, "electron_polaron_binding_meV": null, "electron_polaron_mass_m_e": null, "hole_frohlich_coupling": null, "hole_polaron_binding_meV": null, "hole_polaron_mass_m_e": null, "mean_longitudinal_polar_phonon_meV": null}, "structure": {"cell": {"a": 7.335}, "sites": [["Na", "4a", 0.2732, 0.2732, 0.2732], ["Al", "4a", 0.7843, 0.7843, 0.7843], ["Si", "4a", 0.5226, 0.5226, 0.5226], ["O", "4a", 0.6486, 0.6486, 0.6486], ["O", "12b", 0.0277, 0.372, 0.8343]], "relaxed_in": "r²SCAN", "starting_structure": "a calculated one from the Materials Project"}, "ground_state": {"method": "r²SCAN", "program": "dft", "energy_above_hull_meV_per_atom": 18, "magnetic_order": "none"}, "notes_on_the_results": {"notes": ["A vibration at Γ is too near zero to tell whether the crystal would distort. It lies at 30i cm⁻¹, and its kinetic energy is 80% O and 11% Si.", "ε∞ is 2.22. What follows is for the undistorted crystal, and leaves out any vibration that stays imaginary with the long wave's own field. By the others, 1/ε∞ − 1/ε₀, as a mean over directions, is 0.290. The longitudinal polar modes that screen most lie between 12 and 144 meV. One mean stands for them only roughly. Of all this, only ε∞ counts as a value.", "Electrons, at Γ: the conductivity mass is 0.52, and α uses ⟨√m⟩² = 0.52. Summed over the polar modes, α is 3.91, and with a mean phonon of 49 meV the length √(ħ/2mω) is 12.3 Å. The polaron is bound by 202 meV, and its mass is 1.3. None of these numbers for the electrons counts as a value, since the crystal may distort.", "Holes, at a point near k = (0.46, 0.46, 0.46): the conductivity mass is 9.1, and α uses ⟨√m⟩² = 7.1, over 4 bands. Summed over the polar modes, α is 14.41, and with a mean phonon of 49 meV the length √(ħ/2mω) is 3.3 Å. The polaron is bound by 1220 meV, and its mass is 6200. The bands' mixing, which is left out, would make the polaron heavier. By direction and band, the masses run from about 1.9 to 18 or more, so one mass stands for them only roughly. The polaron's binding and mass are unsure, since so strongly coupled a carrier may well trap itself and hop, which a large polaron's model doesn't describe. None of these numbers for the holes counts as a value, since the crystal may distort.", "The remaining notes are on the crystal's structure and ground state.", "The crystal lies 18 meV per atom above another structure of this formula, a measured one (COD 2100988) in space group Pca2_1."]}, "run_times": {"this_property": ["r²SCAN DFPT Γ-point phonons, permittivity and Born charges with their ground state (28 atoms, 3×3×3 k-mesh, further k-points of its own for the field's response): 30 s on 16 vCPUs (AMD EPYC).", "r²SCAN single point with band energies, 2 runs (28 atoms, 3×3×3 k-mesh): 13 s (bands at 56 k-points) and 48 s (bands at 134 k-points) on 16 vCPUs.", "r²SCAN single point with band energies (28 atoms, 3×3×3 k-mesh, bands at 1 k-point): 9 s on 4 vCPUs (Intel Xeon).", "Together these used 25 vCPU-minutes."]}}